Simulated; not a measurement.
{"formula": "SbSI", "space_group": "Pnma", "property": "the elastic constants, and the bulk, shear and Young's moduli", "method": {"name": "small strains, starting from the crystal as relaxed in MS2", "program": "VASP 6.6.1", "run_in": "MS2", "as_run": ["VASP strained the relaxed crystal, in MS2."], "by_quantity": ["bulk modulus: MS2, Hill's mean"], "in_general": "The cell is strained slightly along each independent direction, its atoms are relaxed, and the elastic constants are read from the stresses, in the ground state's own method and magnetic order. The moduli are Hill's means for a dense polycrystal at 0 K. They say how a perfect crystal gives at first, and nothing of when it yields or breaks. Our DFT code, VASP or ABINIT gives the forces and stresses, and our own scripts fit the constants to them. Outside our DFT code they also relax the atoms, and they correct VASP's stress for its cutoff.", "caveats": ["The moduli of chains, molecules or separate atoms can depend strongly on how dispersion forces are treated. In our tests on seven such crystals, rVV10 multiplied r²SCAN's bulk modulus by 1.0 to 2.1, most in a noble gas and least in those with hydrogen bonds."]}, "notes": ["VASP strained the relaxed crystal, in MS2.", "The moduli of chains, molecules or separate atoms can depend strongly on how dispersion forces are treated. In our tests on seven such crystals, rVV10 multiplied r²SCAN's bulk modulus by 1.0 to 2.1, most in a noble gas and least in those with hydrogen bonds."], "caution": "Some of these results are doubtful; see the notes after them.", "structure": {"cell": {"a": 8.696, "b": 4.072, "c": 10.634}, "sites": [["Sb", "4c", 0.108, 0.25, 0.125], ["S", "4c", 0.3433, 0.25, 0.463], ["I", "4c", 0.0265, 0.25, 0.6841]], "relaxed_in": "MS2", "starting_structure": "a measured one from the Crystallography Open Database"}, "values": {"bulk_modulus_in_GPa": 14, "shear_modulus_in_GPa": 8, "Young's_modulus_in_GPa": 21}, "notes_on_the_results": {"notes": ["Elastic constants in GPa (atoms relaxed under strains of about 1%, x along a and y in the plane of a and b): C₁₁ = 21.5, C₁₂ = 5.1, C₁₃ = 9.6, C₂₂ = 60.2, C₂₃ = 7.6, C₃₃ = 13.2, C₄₄ = 14.8, C₅₅ = 4.0, C₆₆ = 9.1.", "A polycrystal, by Hill's mean: bulk modulus 13.7 GPa, shear modulus 8.4 GPa, Young's modulus 20.9 GPa, Poisson's ratio 0.24. The crystal is so anisotropic that the mean is only a rough guide, since Reuss's and Voigt's bounds put the shear modulus between 6.4 and 10.4 GPa."]}, "run_times": {"this_calculation": ["The learned potential PET-OMat, finite-difference Hessian to precondition DFT's relaxation, 7 runs (12 atoms): 8 to 10 s each on 4 vCPUs (Intel Xeon), summing to 68 s.", "VASP, MS2 relaxation in a fixed cell for the elastic constants, 7 runs (12 atoms, 60 k-points): from 7.9 min (6 steps) to 20 min (9 steps) on 16 vCPUs, summing to 94 min.", "Together these used 25 vCPU-hours."]}}